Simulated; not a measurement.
{"formula": "BaSnF4", "space_group": "P4/nmm", "property": "point defect", "of": {"defect": "interstitial H"}, "method": {"name": "DD-RSH-CAM supercell at one k-point, with the atoms held where r²SCAN+rVV10 left them after a search in PBEsol, and corrected for its size", "program": "VASP 6.6.1, with our DFT code for the band gap and the permittivities, and pydefect 0.10.1 for the correction", "known_error": "Hydrogen's levels were 0.13 eV from measured ones on average in eight semiconductors, though in wide gaps it came out deep where a shallow state is also seen."}, "notes": ["Charges from +1 to −1 were calculated, in a supercell of 60 atoms whose images lie 9.6 Å apart. There, at one mean-value k-point, away from Γ, VASP relaxed twelve defect structures with PBEsol, and then, with r²SCAN+rVV10, the best at each charge that the defect held. A relaxation stops, often at its first step in the second functional, once it is predicted to gain under 4 meV more in the first or 8 meV in the second, and that gain is counted. One that runs out of steps may have up to 50 meV left. The size correction (after Kumagai and Oba) uses a static permittivity of 8 to 34 by axis.", "Only its likeliest places were calculated, so a lower one may have been missed. Only the nearest neighbours are listed, so longer bonds may be left out.", "In our tests on seven alkali halides, DD-RSH-CAM's gap was within 0.45 eV of the measured one in five, and 0.8 and 1.3 eV too wide in the two fluorides. So this gap may be too wide, and levels may lie nearer one edge or both than is given.", "The remaining notes are on the crystal's structure and ground state.", "The gap of a halide in r²SCAN+rVV10 is typically 25 to 35% too narrow, by our tests."], "caution": "Some of these results are doubtful; see the notes after them.", "structure": {"origin_choice": 2, "cell": {"a": 4.307, "c": 10.822}, "sites": [["Ba", "2c", 0.25, 0.25, 0.1367], ["Sn", "2c", 0.25, 0.25, 0.6199], ["F", "2a", 0.75, 0.25, 0], ["F", "2c", 0.25, 0.25, 0.8116], ["F", "4f", 0.75, 0.25, 0.3186]], "relaxed_in": "r²SCAN+rVV10", "starting_structure": "a calculated one from the Materials Project"}, "values": {"host_band_gap_eV": 5.76, "stable_charges": [1, -1], "transition_levels": [{"charges": "+1/-1", "above_valence_band_eV": 3.71, "below_conduction_band_eV": 2.05}]}, "ground_state": {"method": "r²SCAN+rVV10", "program": "our DFT code", "energy_above_hull_meV_per_atom": 0, "magnetic_order": "none"}, "notes_on_the_results": {"notes": ["VASP then ran DD-RSH-CAM on three of the defect's structures and on the perfect cell, with the atoms held. Those are the states that were stable in r²SCAN or might become so, and the hybrid hasn't tested any other charge. The valence-band top is the perfect cell's highest level, moved by r²SCAN's step from its k-point to the true top, and the gap of 5.8 eV is DD-RSH-CAM's by our DFT code. These values leave out spin–orbit coupling, which narrows the ground state's gap by 0.02 eV. DD-RSH-CAM's share of exact exchange falls from 100% at short range to 32% at long range, which is the inverse of the crystal's electronic permittivity, and is half way between at 0.4 Å.", "As the Fermi level rises through the gap, the defect's charge goes from +1 to −1. (+1/−1) lies 3.71 eV above the valence-band top and 2.05 eV below the conduction-band bottom. It takes more than one electron at once (negative U), and there the charge 0 lies 1.05 eV higher.", "Counting from the valence-band top, the study from r²SCAN+rVV10's energies, in HSE06's gap of 4.4 eV, has (+1/−1) at 2.66 eV. That puts (+1/−1) 1.74 eV below HSE06's conduction-band bottom.", "At a charge of +1, it has 2 F at 1.10 to 1.20 Å. At a charge of −1, it has 2 Sn at 2.06 Å, 1 F at 2.36 Å and 1 Ba at 2.73 Å, and one F atom has moved 1.4 Å away from it.", "At a charge of +1, DD-RSH-CAM leaves a force of 1.4 eV/Å, net of any in the perfect cell, on an atom, so that state might gain up to some tenths of an eV by relaxing.", "At a charge of −1 at least one starting structure didn't settle, or rearranged the whole cell, and is left out."]}, "run_times": {"this_property": ["Our DFT code, r²SCAN DFPT permittivity and Born charges with their ground state (12 atoms, 64 k-points, further k-points of its own for the field's response): 11 s on 16 vCPUs (AMD EPYC).", "Our DFT code, RPA@r²SCAN dielectric matrix at one q-point with its ground state (12 atoms, 4 k-points, 837 empty bands, 150 eV screening cutoff): 16 s on 16 vCPUs (AMD EPYC).", "Our DFT code, DD-RSH-CAM single point (12 atoms, 36 k-points): 28 s on 16 vCPUs (AMD EPYC).", "Our DFT code, DD-RSH-CAM's screened stand-in single point with band energies (12 atoms, 36 k-points, bands at 3 k-points): 60 s on 16 vCPUs (AMD EPYC).", "Our DFT code, r²SCAN single point, 2 runs (12 atoms): 11 s (64 k-points) and 20 s (196 k-points) on 4 vCPUs (AMD EPYC).", "Our DFT code, r²SCAN single point with band energies, 5 runs (12 atoms): from 8 s (64 k-points, bands at 4 k-points) to 13 s (64 k-points, bands at 42 k-points) on 4 vCPUs (AMD EPYC), summing to 50 s.", "Our DFT code, HSE06 single point with band energies (12 atoms, 36 k-points, bands at 3 k-points): 40 s on 16 vCPUs (AMD EPYC).", "Our DFT code, r²SCAN DFPT Γ-point phonons, permittivity and Born charges with their ground state (12 atoms, 64 k-points, further k-points of its own for the field's response): 21 s on 16 vCPUs (AMD EPYC).", "pydefect, finite-size charge corrections, 14 runs: 2 to 3 s each on 4 vCPUs (AMD EPYC), summing to 36 s.", "Its runs, timed or not, include those on the perfect crystal, and the semilocal search for the defect's structures."]}}